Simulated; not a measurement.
{"formula": "Ca4In2N", "space_group": "I4_1/amd", "property": "Seebeck coefficient against doping and temperature", "of": {"carriers": "electrons"}, "method": {"name": "Boltzmann equation at a constant relaxation time, on HSE06's bands with spin–orbit coupling, as our own script fitted them to its levels and r²SCAN's", "program": "The DFT code and BoltzTraP2 26.3.1", "known_error": "In our tests on five undoped semimetals at 300 K, it had the wrong sign in two, and missed the measured coefficients by 8 to 79 μV/K, while it gave another, Fe₂VAl, a false gap of about 1 eV. In later tests with the DFT code on ScAs and WSi₂, whose bands overlap by over 1 eV, it had the right signs, and missed their small coefficients by up to 7 μV/K. Our only test on a doped crystal whose bands overlap by over 0.1 eV in r²SCAN was Cu₃SbSe₄, which is really a semiconductor, and there it missed measured coefficients by up to 370 μV/K. Our checks add no k-points between the lines that a note describes, so a value can occasionally be off by several times what they show, above all where many bands cross near an edge, as in a supercell."}, "notes": ["Each mass is that of one parabolic band with as many electrons and the same conductivity or Seebeck coefficient. Those are of the electrons alone, and count the undoped crystal's own among them. The Seebeck mass is null where no such band was found.", "The values without an axis are for grains of all orientations side by side.", "While one sign of carrier conducts, the coefficient depends on how the relaxation time changes with energy, and not on its length. The second set of values has scattering in proportion to the density of states, which in doped crystals missed measurements by more, nearly always falling short, and sometimes had the wrong sign. Among undoped semimetals it had the measured sign in CoSi, NbP, NbAs, TaAs and ScAs, but on r²SCAN's bands not in Fe₂VAl.", "Doping only moves the Fermi level in the static crystal's bands, which is crude at 10²¹ per cm³. Phonon drag and polarons are left out, and whether the crystal can be so doped or so heated isn't calculated."], "caution": "Some of these results are doubtful; see the notes after them.", "structure": {"origin_choice": 2, "cell": {"a": 4.9, "c": 28.987}, "sites": [["Ca", "8e", 0, 0.25, 0.1242], ["Ca", "8e", 0, 0.25, 0.7939], ["In", "8e", 0, 0.25, 0.2847], ["N", "4a", 0, 0.75, 0.125]], "relaxed_in": "r²SCAN", "starting_structure": "a calculated one from the Materials Project"}, "values": {"net_doping_per_cm3": [1e+18, 1e+19, 1e+20, 1e+21], "seebeck_coefficient_microvolt_per_K": {"300 K": [6, 6, 6, 9], "600 K": [14, 14, 15, 17], "900 K": [22, 22, 22, 25]}, "seebeck_coefficient_with_scattering_by_density_of_states_microvolt_per_K": {"300 K": [-12, -12, -11, -2], "600 K": [-13, -13, -12, -5], "900 K": [-13, -13, -12, -6]}, "seebeck_coefficient_by_axis_microvolt_per_K": {"a": {"300 K": [6, 6, 6, 8], "600 K": [15, 15, 15, 15], "900 K": [22, 22, 22, 23]}, "c": {"300 K": [4, 4, 6, 17], "600 K": [10, 10, 12, 31], "900 K": [19, 19, 21, 43]}}, "conductivity_over_relaxation_time_1e18_per_ohm_m_s": {"300 K": [160, 160, 160, 140], "600 K": [160, 160, 150, 140], "900 K": [160, 150, 150, 140]}, "conductivity_over_relaxation_time_by_axis_1e18_per_ohm_m_s": {"a": {"300 K": [210, 210, 210, 190], "600 K": [210, 210, 210, 180], "900 K": [210, 210, 210, 180]}, "c": {"300 K": [54, 54, 54, 44], "600 K": [51, 51, 51, 42], "900 K": [48, 48, 48, 40]}}, "undoped_seebeck_coefficient_microvolt_per_K": {"300 K": 6, "600 K": 14, "900 K": 22}, "undoped_seebeck_coefficient_with_scattering_by_density_of_states_microvolt_per_K": {"300 K": -12, "600 K": -13, "900 K": -13}, "undoped_seebeck_coefficient_by_axis_microvolt_per_K": {"a": {"300 K": 6, "600 K": 15, "900 K": 22}, "c": {"300 K": 4, "600 K": 10, "900 K": 19}}, "undoped_conductivity_over_relaxation_time_1e18_per_ohm_m_s": {"300 K": 160, "600 K": 160, "900 K": 160}, "undoped_conductivity_over_relaxation_time_by_axis_1e18_per_ohm_m_s": {"a": {"300 K": 210, "600 K": 210, "900 K": 210}, "c": {"300 K": 54, "600 K": 51, "900 K": 48}}, "undoped_carriers_of_each_sign_per_cm3": {"300 K": 2.2e+21, "600 K": 2.2e+21, "900 K": 2.3e+21}, "fermi_level_above_the_conduction_band_bottom_eV": {"300 K": [1.18, 1.18, 1.19, 1.31], "600 K": [1.19, 1.19, 1.2, 1.31], "900 K": [1.2, 1.2, 1.21, 1.32]}, "conductivity_mass_in_electron_masses": {"300 K": [1.1, 1.1, 1.2, 1.3], "600 K": [1.2, 1.2, 1.2, 1.3], "900 K": [1.2, 1.2, 1.2, 1.3]}, "seebeck_mass_in_electron_masses": {"300 K": [null, null, null, null], "600 K": [0.16, 0.16, 0.16, 0.15], "900 K": [0.16, 0.16, 0.16, 0.1]}, "overlap_of_these_bands_eV": 2.16}, "ground_state": {"method": "r²SCAN", "program": "dft", "energy_above_hull_meV_per_atom": 0, "magnetic_order": "none"}, "notes_on_the_results": {"notes": ["The bands are r²SCAN's, corrected by a fit to HSE06's own levels at 36 k-points. Near the edges the fit misses a point that is left out of it by about 6 meV, on average.", "The bands have an overlap of 2.16 eV, against an overlap of 1.81 eV in r²SCAN with spin–orbit coupling. A narrow gap or an overlap can change much with the method, and these results with it.", "The sums count the calculated bands' states within 1.2 eV of the band edges, with BoltzTraP2's limit on the Fermi function's argument (fd._FD_XMAX) set to 60. For the second set, our script finds the mean squared velocity at each energy in bins of 0.005 meV, on up to eight randomly shifted k-meshes.", "BoltzTraP2 interpolated the bands from 1,399 k-points that symmetry leaves distinct, and misses further points in and around the overlap by about 4 meV. The crystal's lattice planes lie up to 14.5 Å apart, so each k-point near a band edge was put on a line of 16 across the zone, at right angles to those planes. As a check, the sums were repeated with lines of half as many, and with a Fourier series that is smoother from one line to the next, and on a coarser mesh of the interpolated bands, each time with other random shifts. That changes the given tables of Seebeck coefficients and conductivities by 2% or less, with a coefficient's size taken as at least 86 μV/K and at most 500.", "If the real crystal has a gap, even HSE06 may leave it too narrow or closed, since the structure was relaxed without one, which can move the bonds that set it.", "The undoped crystal's own electrons and holes change the coefficient by 10 μV/K or more up to 10²¹ per cm³ at 300 K, up to 10²¹ at 600 K and up to 10²¹ at 900 K, and the second set's often at heavier doping and lower temperature too. Those values, of which some even have their sign reversed, hang on the overlap, and on giving electrons and holes the same relaxation time.", "The undoped values hang on the overlap, and the coefficient above all on the assumption that electrons and holes have the same relaxation time. At 300, 600 and 900 K the two sets disagree even in its sign, so the bands alone don't settle it.", "No doping that was calculated gives the coefficient the carriers' own sign, so they have no power factor."]}, "run_times": {"this_property": ["r²SCAN+SOC single point with band energies, 22 runs (14 atoms, 144 k-points): from 19 s (bands at 4 k-points) to 3.5 min (bands at 88 k-points) on 16 vCPUs, summing to 30 min.", "Gaussian-process model of a hybrid's correction to the bands, 3 runs: 1 to 2 s each on 4 vCPUs (AMD EPYC), summing to 5 s.", "HSE06+SOC single point with band energies, 4 runs (14 atoms, 25 k-points, light settings): from 4.4 min (bands at 6 k-points) to 18 min (bands at 9 k-points) on 32 vCPUs, summing to 38 min.", "BoltzTraP2, band interpolation and Boltzmann transport, 4 runs (14 atoms, 23 bands): from 29 s to 61 s (both of those: 1,399 irreducible k-points) on 4 vCPUs (AMD EPYC), summing to 2.7 min.", "Together these used 29 vCPU-hours."]}}